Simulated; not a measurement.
{"formula": "La3ZrZn4", "space_group": "P4/mmm", "property": "magnetic moments under pressure", "method": {"name": "r²SCAN, from cells of slightly less and more volume with the shape and atoms relaxed, at 0 K", "program": "dft", "known_error": "In our tests of r²SCAN on three strongly magnetic metals, the net moment's fall with pressure was within 12% of the measured one in two of them, but three times too small in YFe₂, and in 29 crystals whose d ln m/d ln V was 1 or more, another meta-GGA found no magnetic order in half, and typically differed by a factor of two in the rest."}, "caution": "The crystal's structure or ground state is in some doubt; see the notes after the results.", "values": {"log_moment_slope_with_log_volume": 5.33, "hydrostatic_bulk_modulus_GPa": 56.4}, "structure": {"cell": {"a": 3.602, "c": 14.853}, "sites": [["La", "1a", 0, 0, 0], ["La", "2g", 0, 0, 0.267], ["Zr", "1b", 0, 0, 0.5], ["Zn", "2h", 0.5, 0.5, 0.1325], ["Zn", "2h", 0.5, 0.5, 0.4055]], "relaxed_in": "r²SCAN", "starting_structure": "a calculated one from the Alexandria database"}, "ground_state": {"method": "r²SCAN", "program": "dft", "energy_above_hull_meV_per_atom": 48, "magnetic_order": "antiferromagnetic"}, "notes_on_the_results": {"notes": ["With 2% less and more volume (steps of 0.02 in ln V), and the shape and atoms relaxed, in the same magnetic order, the pressure changes by +1.17 and −1.08 GPa, which is a bulk modulus of 56.4 GPa. Each 1% of volume changes a by 0.45% and c by 0.10%.", "The integral of the spin density's size, which is 0.08 μB per atom, changes by −11.07% when squeezed and by +10.24% when stretched, so d ln m/d ln V is 5.33.", "The remaining notes are on the crystal's structure and ground state.", "DFT often gives a metal weak moments that the real one lacks, so this one's may not be real."]}, "run_times": {"this_property": ["r²SCAN relaxation in a fixed cell, 7 runs (16 atoms, 256 k-points, spin-polarised): from 20 s (1 step) to 64 s (3 steps) on 16 vCPUs, summing to 4.9 min."]}}